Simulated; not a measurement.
{"formula": "Ag3ReCl8", "space_group": "C222", "property": "orbital make-up of the electronic states", "method": {"name": "r²SCAN+rVV10, with Löwdin's projections of the states", "program": "our DFT code", "known_error": "In our tests on 61 crystals, our DFT code and VASP agreed within 0.05 eV on a centre and 1 point on a share nine times in ten, but another choice of orbitals often changes a share by 10 to 60% of itself, and typically moves a centre by 0.1 eV, or by 0.3 for an early metal's d and 0.7 for a metal's p."}, "notes": ["Our DFT code projects the states on free atoms' orbitals, made orthogonal by Löwdin's method, and our own script averages over energy, so counts and shares are approximate.", "A shell's centre is the mean energy of the middle 80% of its filled states, over all its element's atoms, and its marks are the means around their 10% and 90% points. Its count includes its share of the bonds, so a formally empty shell has one too.", "Energies are from the Fermi level, and states are counted down to −12 eV, or −17 for Cl 3p. A shell may have gaps between its marks, so its centre is a mean and needn't be a level. Weight in a distant band can pull a mark far out, and the centre too.", "Densities of states are of both spins, and are converged to about 5%, except beside narrow peaks and in dips. Those at the Fermi level are averaged over about 0.1 eV, so beside a steep edge they take in its tail.", "The rest of the states lies in shells that aren't named, such as most elements' outer s, or in no orbital, as between the atoms. Most metals' empty p shells aren't projected on, so their neighbours' counts and shares take in part of that weight.", "These states are calculated without spin–orbit coupling, which would split Re 5d.", "The remaining notes are on the crystal's structure and ground state.", "Without a U, r²SCAN+rVV10 can turn an insulating oxide or halide with moments into a metal.", "The magnetic orders were compared without spin–orbit coupling, which is strong on Re, and can change which is lowest.", "r²SCAN+rVV10 can give a metal moments that are too large, or that the real one lacks, and can choose the wrong order."], "caution": "The crystal's structure or ground state is in some doubt; see the notes after the results.", "values": {"filled_shells": {"Ag 4d": {"electrons_per_atom": 9.8, "centre_eV": -2.58, "lower_mark_eV": -4.3, "upper_mark_eV": -1.1}, "Re 5d": {"electrons_per_atom": 4.9, "centre_eV": -3.63, "lower_mark_eV": -5.5, "upper_mark_eV": -0.6}, "Cl 3p": {"electrons_per_atom": 5.4, "centre_eV": -3.3, "lower_mark_eV": -5.3, "upper_mark_eV": -1.0}}, "states_at_the_fermi_level_per_eV_per_atom": 0.36, "mean_states_per_eV_per_atom_in_ranges_from_the_fermi_level": {"−1.5 to 0 eV": 0.84, "−0.3 to 0 eV": 0.38, "0 to 0.3 eV": 0.24, "0 to 1.5 eV": 0.2}, "shares_at_the_fermi_level_percent": {"Cl 3p": 51, "Ag 4d": 34, "Re 5d": 13, "the rest": 2}, "states_at_the_fermi_level_per_eV_per_atom_of_its_element": {"Ag 4d": 0.5, "Re 5d": 0.56, "Cl 3p": 0.28}}, "structure": {"cell": {"a": 6.978, "b": 10.839, "c": 7.818}, "sites": [["Ag", "2a", 0, 0, 0], ["Ag", "4k", 0.25, 0.25, 0.7635], ["Re", "2d", 0, 0, 0.5], ["Cl", "4g", 0, 0.2286, 0], ["Cl", "4h", 0, 0.2187, 0.5], ["Cl", "8l", 0.2399, -0.0037, 0.7101]], "relaxed_in": "r²SCAN+rVV10", "starting_structure": "a calculated one from the Alexandria database"}, "ground_state": {"method": "r²SCAN+rVV10", "program": "our DFT code", "energy_above_hull_meV_per_atom": 22, "magnetic_order": "ferromagnetic", "kind_of_order_is_decided_in_this_method": false}, "notes_on_the_results": {"notes": ["Within 1.5 eV of the Fermi level the density of states, per eV and atom and averaged over about 0.1 eV, is highest (1.56) at −1.40 eV. It stays above half of that from −1.58 to −0.73 eV, which reaches beyond those 1.5 eV. Unaveraged, it is under 0.002, as in a gap or a very light band, from about +0.53 to +1.08 eV.", "The remaining notes are on the crystal's structure and ground state.", "The magnetic order is undecided, since the lowest states are too close to rank with confidence.", "The ground state's Fermi level lies about 0.6 eV below a gap of about 0.5 eV, with 1 hole between them for every 12 atoms."]}, "run_times": {"this_property": ["Our DFT code, r²SCAN+rVV10 single point with density of states (12 atoms, 180 k-points, 1,089-point k-mesh for the density of states, spin-polarised): 2.9 min on 16 vCPUs (Intel Xeon)."]}}